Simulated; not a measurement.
{"formula": "VPt2Ag", "space_group": "P4/mmm", "property": "optical response and colour of a metal", "method": {"name": "r²SCAN", "program": "dft", "known_error": "In our tests on 21 metals, its reflectance near 633 nm missed the measured one by 4 percentage points in the median, but by 19 to 28 in copper, TiN and AuAl₂, and in an earlier test by 38 in VN."}, "notes": ["The spectrum is that of independent particles, without local fields or spin–orbit coupling. The free electrons' damping isn't calculated, but taken as 0.1 eV. The transitions between bands are smeared by 0.1 eV, and their lifetimes, which would smooth peaks and dips, are left out.", "A reflectance is a flat surface's at normal incidence, and the colour is that of its mirror reflection in daylight. They and ε are means over polarisations. The film is free-standing and has that mean ε, and the sunlight is AM1.5G. The sphere is far smaller than the wavelength, and a value for a range is a mean over photon energy. The dip is the lowest clear local minimum from 390 to 750 nm, and its place is only rough.", "The lowest plasmon is taken as the first energy at which ε₁ rises through zero with an ε₂ under 2, or under 5 if that zero is sharp. The strongest peak of energy loss can lie far higher. Over 8 eV ε₁ often grazes zero, so the plasmon can be many eV wide, and another zero could have counted. Its energy hasn't been tested against measurement.", "The remaining notes are on the crystal's structure and ground state.", "r²SCAN can give a metal moments that are too large, or that the real one lacks, and can choose the wrong order."], "caution": "Some of these results are doubtful; see the notes after them.", "structure": {"cell": {"a": 2.788, "c": 7.855}, "sites": [["V", "1a", 0, 0, 0], ["Pt", "2h", 0.5, 0.5, 0.2257], ["Ag", "1b", 0, 0, 0.5]], "relaxed_in": "r²SCAN", "starting_structure": "a calculated one from the Alexandria database"}, "values": {"unscreened_plasma_energy_of_free_electrons_eV": 5.11, "polarisation_of_plasmon_and_onset": "across c", "lowest_plasmon_eV": 10.69, "interband_onset_eV": null, "reflectance_percent": {"450 nm": 61, "550 nm": 65, "633 nm": 62, "650 nm": 61}, "permittivity_at_633_nm": {"ε1": -2.9, "ε2": 30}, "dip_in_reflectance": {"wavelength_nm": 690, "reflectance_percent": 61}, "interband_ε2": {"0.5 eV": 85, "0.75 eV": 57, "1 eV": 42, "1.25 eV": 37, "1.5 eV": 30, "2 eV": 30, "3 eV": 16, "5 eV": 6.4}, "plasmonic_quality_−ε1/ε2_at_633_nm": 0.1, "colour_CIELAB": {"L*": 84, "a*": -3, "b*": 3, "C*": 4}, "sunlight_absorbed_by_an_opaque_piece_percent": 33, "daylight_through_a_10_nm_film_percent": 15, "width_of_hyperbolic_range_eV": null, "absorption_of_a_small_sphere_in_water_um2_per_um3": {"400 to 700 nm": 12, "700 to 1350 nm": 4.1}, "mean_interband_ε2_from_800_to_2500_nm": 47}, "ground_state": {"method": "r²SCAN", "program": "dft", "energy_above_hull_meV_per_atom": 46, "magnetic_order": "antiferromagnetic"}, "notes_on_the_results": {"notes": ["The free electrons' plasma energy is 5.11 eV (5.6 across c and 3.9 along c). The plasmon is given for light polarised across c, where the crystal conducts best. That polarisation's ε₁ first rises through zero at 1.86 eV, but with an ε₂ of 25 that is too damped to count as a plasmon. The lowest zero that is sharp, or has little loss, is the plasmon at 10.69 eV.", "For light polarised across c, the ε₂ of the transitions between bands is already over 1 at 0.3 eV, the lowest energy that is looked at, so no onset is given. A clear window, in which it stays under 1 just above the plasmon, is looked for only where the plasmon lies under 5 eV.", "At 633 nm, by axis, ε is 1.3 + 27i across c and −11 + 35i along c. Depending on the polarisation, the reflectance runs from 56 to 68%, a contrast of 12 points.", "The absorption of a small sphere of it in water has no strong, clear peak between 0.5 and 5 eV, but rises to 85 μm² per μm³ by 5 eV. The sphere's plasmon needs ε₁ near −3.5 and a small ε₂.", "From 1.70 eV to 2.18 eV, ε₁ is negative for one polarisation and positive for another, and that is the widest of several such stretches. But to count as hyperbolic it has to be larger in size than ε₂ in both, and no such range is 0.05 eV wide. Within that stretch it comes nearest at 1.92 eV, where ε is 1.0 + 26i across c and −9.8 + 36i along c.", "r²SCAN puts the filled d bands of Ag too high, so any transitions from them begin too low, in a true metal by some tenths of an eV. These are the figures of the magnetic order that is given, and can change much with that order. The plasma energy and colour can be far off if the moments are false. Its magnetic order, with its orbitals, has less symmetry than the structure, and so adds to any difference between polarisations. Domains, or warmth, would average that part out.", "The order of its spins splits polarisations that the structure makes alike, so its contrast between polarisations and any hyperbolic range may owe something to that order, and aren't given as values.", "The remaining notes are on the crystal's structure and ground state.", "In its magnetic order, a distortion strains the crystal by up to 0.5%, which is averaged out in the structure that is given."]}, "run_times": {"this_property": ["r²SCAN single point with independent-particle optics (8 atoms, 1,728 k-points, 138 bands, k·p interpolation between the k-points, spin-polarised): 3.6 min on 16 vCPUs (Intel Xeon)."]}}